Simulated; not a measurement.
{"formula": "Gd2RuPt", "space_group": "P4/mmm", "property": "relaxed structure and formation energy", "method": {"name": "r²SCAN", "program": "our DFT code", "known_error": "On alloys and other crystals with few anions or none in our tests, it missed measured formation enthalpies by 0.05 eV per atom and volumes by 1.5% on average. Its competing phases and elements may have used any of our builds. Put on one zero, their energies agreed within 0.13 meV per atom in nine of ten, but about one magnetic run in fifty ended in another state."}, "notes": ["A learned potential took the relaxation's first steps, and DFT finished it. No distortion of lower symmetry was looked for, except any that an order of spins or orbitals brings, so the crystal may be unstable against one.", "The values with spin–orbit coupling rest on a further run, with no atom moved and the spins started along c. All the others leave it out. In our tests on six compounds, our DFT code and VASP differed by 0.01 eV per atom on average in the coupling's effect on the formation energy.", "The hull is built from a list of measured and predicted phases of these elements, in the same method. Most of those were relaxed by a learned potential and then loosely by DFT, which in a few left the potential's cell as it was.", "In our tests the cohesive energies of 22 transition metals missed by 0.4 eV per atom on average, and a compound carries its elements' errors in proportion.", "The states at the Fermi level are averaged over about 0.1 eV.", "The formation energy is relative to ferromagnetic hcp Gd, hcp Ru and fcc Pt.", "r²SCAN can give a metal moments that are too large, or that the real one lacks, and can choose the wrong order."], "caution": "Some of these results are doubtful; see the notes after them.", "structure": {"cell": {"a": 3.477, "c": 6.889}, "sites": [["Gd", "2g", 0, 0, 0.244], ["Ru", "1c", 0.5, 0.5, 0], ["Pt", "1d", 0.5, 0.5, 0.5]], "relaxed_in": "r²SCAN", "before_relaxation": {"source": "a calculated one from the Open Quantum Materials Database", "space_group": "P4/mmm", "cell": {"a": 3.474, "c": 6.936}, "sites": [["Gd", "2g", 0, 0, 0.2441], ["Ru", "1c", 0.5, 0.5, 0], ["Pt", "1d", 0.5, 0.5, 0.5]]}}, "values": {"formation_energy_eV_per_atom": -0.761, "energy_above_hull_meV_per_atom": 9, "cohesive_energy_eV_per_atom": 5.77, "band_gap_eV": 0.0, "states_at_fermi_level_per_eV_per_atom": 0.24, "unenhanced_sommerfeld_coefficient_mJ_per_K2_per_mol_of_atoms": 0.57, "density_g_per_cm3": 12.17, "volume_Å3_per_atom": 20.83, "magnetic_order": "ferrimagnetic", "kind_of_order_is_decided_in_this_method": true, "net_moment_μB_per_formula_unit": 14.01, "formation_energy_with_spin_orbit_eV_per_atom": -0.744, "band_gap_with_spin_orbit_eV": 0.0, "states_at_fermi_level_with_spin_orbit_per_eV_per_atom": 0.24, "dimensions_of_bonding": 3, "is_polar": false, "nearest_neighbours_Å": {"Gd–Ru": 2.98, "Gd–Pt": 3.03}, "neighbours": {"Gd": "4 Ru at 2.98 Å, 4 Pt at 3.03 Å and 6 Gd (1 at 3.36, 4 at 3.48 and 1 at 3.53 Å)", "Ru": "8 Gd at 2.98 Å, 2 Pt at 3.44 Å and 4 Ru at 3.48 Å", "Pt": "8 Gd at 3.03 Å, 2 Ru at 3.44 Å and 4 Pt at 3.48 Å"}, "lowest_mixture_of_other_formulas": [{"formula": "GdPt", "space_group": "Pnma", "share_of_atoms": 0.5, "formation_energy_eV_per_atom": -1.279, "structure_is_from": "the Materials Project"}, {"formula": "GdRu2", "space_group": "P6_3/mmc", "share_of_atoms": 0.273, "formation_energy_eV_per_atom": -0.254, "structure_is_by_analogy": true}, {"formula": "Gd7Ru3", "space_group": "Pnma", "share_of_atoms": 0.227, "formation_energy_eV_per_atom": -0.27, "structure_is_by_analogy": true}], "energy_above_that_mixture_meV_per_atom": 9}, "notes_on_the_results": {"notes": ["Learned potentials relaxed some other structures of this formula and put them higher, and DFT didn't calculate them, so one may still be lower. The nearest is in space group Fm-3m, and is estimated to lie about 35 meV per atom higher.", "The relaxed crystal is itself among the listed phases, one from OQMD.", "Its electrons could fill whole bands, but these overlap the next by at least 0.89 eV."]}, "run_times": {"relaxation_and_ground_state": ["The learned potential PET-OMat, first guess at the structure, which DFT may not use (4 atoms): 8 s on 4 vCPUs (Intel Xeon).", "Our DFT code, r²SCAN single point (4 atoms, 100 k-points, spin-polarised): 18 s on 4 vCPUs (Intel Xeon).", "Our DFT code, r²SCAN relaxation (4 atoms, 486 k-points, spin-polarised, 5 steps): 23 s on 4 vCPUs (Intel Xeon).", "Our DFT code, r²SCAN relaxation (4 atoms, 2,560 k-points, spin-polarised, 5 steps): 25 s on 16 vCPUs (Intel Xeon).", "Our DFT code, r²SCAN single point, 15 runs (spin-polarised, light settings): from 8 s (4 atoms, 392 k-points) to 32 s (8 atoms, 200 k-points) on 4 vCPUs (Intel Xeon), summing to 4.9 min.", "Our DFT code, r²SCAN single point (8 atoms, 250 k-points, spin-polarised, light settings): 18 s on 16 vCPUs (Intel Xeon).", "Our DFT code, r²SCAN single point with band energies (4 atoms, 2,560 k-points, bands at 234 k-points, spin-polarised): 21 s on 16 vCPUs (Intel Xeon).", "Our DFT code, r²SCAN single point with density of states (4 atoms, 1,728 k-points, spin-polarised): 54 s on 4 vCPUs (Intel Xeon).", "Our DFT code, r²SCAN+SOC single point with density of states (4 atoms, 1,728 k-points): 40 s on 16 vCPUs (Intel Xeon).", "Together these used 54 vCPU-minutes."]}}